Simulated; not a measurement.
{"formula": "Rb2NpO2Br4", "space_group": "C2/m", "property": "Mössbauer parameters", "of": {"nucleus": "237Np"}, "method": {"name": "r²SCAN", "program": "dft", "known_error": "In our tests its isomer shifts missed 6 measured ones by 6 mm/s on average, of a range of 92."}, "notes": ["The parameters are for atoms at rest. They are calculated with harder PAW data than usual. Velocities are for the γ ray of 59.54 keV. They are calculated without the U, on the structure and in the magnetic order that r²SCAN+U gave. The coupling is eQVzz, for the ground level's tabulated quadrupole moment Q of +3886 mb (Stone, IAEA, INDC(NDS)-0833, 2021).", "The isomer shift is against NpAl₂, from the density at the nucleus by a straight line that is fitted to the measured shifts of 6 sites. So few sites, of which only one is in a metal, make the known error itself unsure. The one of Np(VI) was missed by 16 mm/s when it was left out of the fit. We haven't compared this nucleus's calculated couplings with measured ones.", "Spin–orbit coupling is left out, which can move the gradients at and beside Np. In our tests it moved some heavy elements' by next to nothing, and Bi's in Bi₂Se₃ by over half.", "The gradients are those of the magnetic state, whose order, uneven filling of the orbitals or slight distortion can give a site a gradient or an asymmetry that the structure's symmetry forbids.", "The remaining notes are on the crystal's structure and ground state.", "The ground state's moments on neptunium are the spins alone, without the orbital moments that spin–orbit coupling brings. The real moments on neptunium, and their order, may be quite different, or they may vanish.", "With spin–orbit coupling a gap in r²SCAN+U is usually too narrow, so it needn't be nearer the real one than the gap without.", "r²SCAN+U can choose the wrong magnetic order, or give one to a crystal that really has none."], "caution": "The crystal's structure or ground state is in some doubt; see the notes after the results.", "values": {"sites": {"Np": {"isomer_shift_mm_per_s": -41, "quadrupole_coupling_mm_per_s": null}}}, "structure": {"cell": {"a": 12.138, "b": 7.912, "c": 5.956, "beta": 92.73}, "sites": [["Rb", "4i", 0.3497, 0, 0.244], ["Np", "2a", 0, 0, 0], ["O", "4i", 0.1088, 0, 0.8189], ["Br", "8j", 0.1117, 0.2572, 0.2511]], "relaxed_in": "r²SCAN+U (U = 1 eV on Np)", "starting_structure": "a calculated one, made by putting other elements into a structure from the Materials Project or the Crystallography Open Database and relaxing it with the learned potential PET-OMat"}, "ground_state": {"method": "r²SCAN+U", "program": "dft", "energy_above_hull_meV_per_atom": 40, "magnetic_order": "antiferromagnetic", "kind_of_order_is_decided_in_this_method": false}, "notes_on_the_results": {"notes": ["At Np the calculation gives a quadrupole coupling eQVzz of +167.36 mm/s, from Vzz = +85.5 towards a neighbouring O and η = 0.05, with Vzz in 10²¹ V/m².", "No quadrupole coupling is given as a value, since the f shell may be partly filled, and this calculation can't be relied on for which of its orbitals are filled.", "No hyperfine field is given, since at Np it usually comes mostly from the 5f electrons' orbital moment, which needs spin–orbit coupling.", "The remaining notes are on the crystal's structure and ground state.", "Another structure of this formula, one built by analogy with a form of Cs₂UO₂Br₄, in space group P2_1/c, lies 11 meV per atom below the crystal.", "The magnetic order is undecided, since the lowest states are too close to rank with confidence.", "The gap depends on the order: in r²SCAN+U and on the same k-points, another state, with a net moment of 1.0 μB per formula unit, has a gap that is 0.09 eV narrower.", "The electrons with a U may settle in several states, and this is the lowest that a search found in this cell."]}, "run_times": {"this_property": ["r²SCAN single point, 2 runs (18 atoms, spin-polarised): 44 s (18 k-points) and 2.2 min (80 k-points) on 16 vCPUs (Intel Xeon).", "r²SCAN single point with electric field gradients (18 atoms, 80 k-points, spin-polarised, 800 eV cutoff): 9.5 min on 16 vCPUs (Intel Xeon).", "Together these used 3.3 vCPU-hours."]}}